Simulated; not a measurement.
{"formula": "BaAg5In", "space_group": "I-4m2", "property": "Bader charges", "method": {"name": "r²SCAN, with Bader's analysis of the density", "program": "our DFT code", "known_error": "In our tests on over 100 crystals, our DFT code's and VASP's mean charges of an element differed by 0.01 e in the median, and by about 0.3 e at most, in perchlorates, where our DFT code's match a calculation with all the electrons."}, "notes": ["Sites are numbered by element in the order of the structure's list, and are given only where an element's atoms differ by 0.05 e or more.", "A Bader charge is not an oxidation state: in a salt it's usually smaller, and in an alloy it also counts how the atoms share the space.", "Our own script averages the atoms' charges, and gives any maximum of the density on a bond between two like atoms of a non-metal or metalloid to those atoms.", "Electrons between the atoms, as in an electride, count as an atom's unless the density has a maximum there."], "values": {"mean_charges_e": {"Ba": 1.24, "Ag": -0.3, "In": 0.28}, "charges_of_unlike_sites_e": {"Ag1": -0.21, "Ag2": -0.33}, "mean_basin_volumes_Å3": {"Ba": 24.8, "Ag": 21.5, "In": 21.2}}, "structure": {"cell": {"a": 7.36, "c": 5.665}, "sites": [["Ba", "2a", 0, 0, 0], ["Ag", "2c", 0, 0.5, 0.25], ["Ag", "8g", 0.3094, 0.3094, 0], ["In", "2d", 0, 0.5, 0.75]], "relaxed_in": "r²SCAN", "starting_structure": "a calculated one, made by putting other elements into a structure from the Materials Project or the Crystallography Open Database and relaxing it with the learned potential PET-OMat"}, "ground_state": {"method": "r²SCAN", "program": "our DFT code", "energy_above_hull_meV_per_atom": 27, "magnetic_order": "none"}, "notes_on_the_results": {"notes": ["The remaining notes are on the crystal's structure and ground state.", "Another structure of this formula, one from Alexandria in space group Pnma, lies 27 meV per atom below the crystal."]}, "run_times": {"this_property": ["Our DFT code, r²SCAN single point with Bader charges (7 atoms, 9×9×9 k-mesh): 31 s on 4 vCPUs (AMD EPYC)."]}}